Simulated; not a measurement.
{"formula": "InGaAs2", "space_group": "R3m", "property": "Pockels effect", "method": {"name": "r²SCAN perturbation theory for χ⁽²⁾, the Raman tensors and the Born charges, and r²SCAN+rVV10 finite displacements for the vibrations at Γ, in a clamped cell at 0 K and at low optical frequency", "program": "The DFT code, with our own scripts for combining those by Veithen, Gonze and Ghosez's formula", "known_error": "The error of these figures isn't known, since our tests against measurement counted no such run."}, "caution": "Some of these results are doubtful; see the notes after them.", "values": {"largest_r_pm_per_V": null, "largest_n3r_pm_per_V": null, "largest_n3r_over_the_permittivity_along_the_field_pm_per_V": null}, "structure": {"cell": {"a": 4.147, "c": 20.384}, "sites": [["In", "3a", 0, 0, 0], ["Ga", "3a", 0, 0, 0.4995], ["As", "3a", 0, 0, 0.1291], ["As", "3a", 0, 0, 0.619]], "relaxed_in": "r²SCAN+rVV10", "starting_structure": "a calculated one from the Alexandria database"}, "ground_state": {"method": "r²SCAN+rVV10", "program": "dft", "energy_above_hull_meV_per_atom": 34, "magnetic_order": "none"}, "notes_on_the_results": {"notes": ["This run failed a check, so its figures are only in these notes, as calculated, and aren't given as values. In r²SCAN+rVV10 the gap is only 0.16 eV, under our limit of 0.3 eV, below which a response of third order may be far off. In r²SCAN+rVV10 the least direct gap is only 0.16 eV, under our limit of 0.7 eV, below which a response of third order depends strongly on the gap, and may not be converged. In r²SCAN+rVV10 the least direct gap is only 0.16 eV, under our limit of 0.3 eV, below which the response to a field may not be converged.", "The electrons' response keeps r²SCAN's own gap, which is about 0.2 eV on its k-mesh, though a mesh can miss the band edges. The cell is clamped, as above its acoustic resonances, so the part that a piezoelectric strain adds is left out.", "r in pm/V, with its electrons' and its ions' parts in brackets, and x along a and z along c: r₅₁ = +7.60 (+8.87, −1.27), r₁₃ = +5.72 (+8.22, −2.50), r₂₂ = −4.76 (−1.19, −3.57), r₃₃ = −4.52 (−6.53, +2.01), and symmetry gives the rest.", "The largest coefficient for any polarisation of the light and direction of the field is 10.6 pm/V, for light polarised at θ = 58° from z and φ = 30° from x, and a field at θ = 74° from z and φ = 30° from x. The clamped permittivity along that field is 16.4.", "Of that coefficient, taken as positive, the electrons give +9.59 pm/V and the ions +1.05. The ions' largest parts come from the vibrations at 235 cm⁻¹ (+1.07 pm/V, with its kinetic energy 50% on As and 46% on Ga) and 179 cm⁻¹ (−0.33 pm/V, with 46% on In, 30% on Ga and 24% on As).", "The electrons' refractive index n at low frequency is 3.708 for light polarised across c and 3.570 along it. A field E changes the refractive index n by −n³rE/2.", "The product n³r reaches 526 pm/V, for about the same light and field as r.", "The ratio of n³r to the clamped permittivity along the field reaches 32.3 pm/V, for about the same light and field as r.", "The remaining notes are on the crystal's structure and ground state.", "Another structure of this formula, one from Alexandria in space group I-42d, lies 25 meV per atom below the crystal.", "In r²SCAN+rVV10, a gap as narrow as this crystal's is often half the real one, or less."]}, "run_times": {"this_property": ["r²SCAN DFPT Raman tensors and χ⁽²⁾ with their ground state (4 atoms, 6×6×6 k-mesh, 15×15×15 k-mesh for the density and further k-points of its own for the field's response): 7.2 min on 16 vCPUs (AMD EPYC).", "r²SCAN+rVV10 finite-difference Γ-point phonons with their ground state (4 atoms, 392 k-points): 26 s on 16 vCPUs (AMD EPYC).", "r²SCAN DFPT permittivity and Born charges with their ground state (4 atoms, 392 k-points, 1,568-point k-mesh for the density and further k-points of its own for the field's response): 50 s on 16 vCPUs (AMD EPYC).", "Together these used 2.2 vCPU-hours."]}}